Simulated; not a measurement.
{"formula": "La3Rh2Sn7", "space_group": "Cmmm", "property": "plasma frequency and Fermi velocity", "method": {"name": "r²SCAN", "program": "The DFT code and BoltzTraP2 26.3.1", "known_error": "In our tests on 28 metals, its plasma frequencies missed the measured ones by 13% in the median and were mostly too high, most of all in the magnets Fe and FeSn, at 1.7 and 2.6 times the measured."}, "notes": ["BoltzTraP2 interpolated the bands from 2193 irreducible k-points. The sums over the Fermi surface are at 300 K, without spin–orbit coupling. The plasma frequency is Drude's, unscreened. All electrons are taken to have one mean free path λ, which isn't calculated. Correlations that make electrons heavier are left out."], "values": {"plasma_frequency_eV": 3.5, "rms_fermi_velocity_1e5_m_per_s": 4.71, "resistivity_times_mean_free_path_1e-16_ohm_m2": 20.3, "lowest_plasma_frequency_eV": 2.26, "highest_plasma_frequency_eV": 4.08, "resistivity_times_mean_free_path_along_best_axis_1e-16_ohm_m2": 15.2, "resistivity_times_mean_free_path_along_worst_axis_1e-16_ohm_m2": 43.9}, "structure": {"cell": {"a": 4.676, "b": 28.278, "c": 4.667}, "sites": [["La", "2a", 0, 0, 0], ["La", "4j", 0, 0.3173, 0.5], ["Rh", "4i", 0, 0.1287, 0], ["Sn", "2c", 0.5, 0, 0.5], ["Sn", "4i", 0, 0.2198, 0], ["Sn", "4i", 0, 0.4125, 0], ["Sn", "4j", 0, 0.0869, 0.5]], "relaxed_in": "r²SCAN", "starting_structure": "a calculated one from the Alexandria database"}, "ground_state": {"method": "r²SCAN", "program": "dft", "energy_above_hull_meV_per_atom": 1, "magnetic_order": "none"}, "notes_on_the_results": {"notes": ["The plasma frequency is 4.08 eV along a, 3.87 along c and 2.26 along b, with a root mean square of 3.50. On their own k-mesh, these sums have 0.54 states per eV and atom at the Fermi level.", "The resistivity times λ is 15.2 × 10⁻¹⁶ Ω m² along a, 16.8 along c and 43.9 along b, with a harmonic mean of 20.3."]}, "run_times": {"this_property": ["r²SCAN single point with band energies, 10 runs (12 atoms, 144 k-points): from 13 s (bands at 60 k-points) to 66 s (bands at 1,097 k-points) on 16 vCPUs (AMD EPYC), summing to 7.1 min.", "BoltzTraP2, band interpolation and Boltzmann transport, 5 runs (12 atoms, 6 bands): from 3 s (60 irreducible k-points) to 28 s (2,193 irreducible k-points) on 4 vCPUs (AMD EPYC), summing to 43 s.", "Together these used 1.9 vCPU-hours."]}}